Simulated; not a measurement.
{"formula": "C14H18N2OS", "space_group": "P-1", "property": "Bader charges", "method": {"name": "r²SCAN+rVV10, with Bader's analysis of the density", "program": "our DFT code", "known_error": "In our tests on over 100 crystals, our DFT code's and VASP's mean charges of an element differed by 0.01 e in the median, and by about 0.3 e at most, in perchlorates, where our DFT code's match a calculation with all the electrons."}, "notes": ["Sites are numbered by element in the order of the structure's list, and are given only where an element's atoms differ by 0.05 e or more.", "A Bader charge is not an oxidation state: in a salt it's usually smaller, and in an alloy it also counts how the atoms share the space.", "Our own script averages the atoms' charges, and gives any maximum of the density on a bond between two like atoms of a non-metal or metalloid to those atoms.", "The remaining notes are on the crystal's structure and ground state.", "In a crystal of molecules, the gap in r²SCAN+rVV10 was typically 35 to 45% narrower than by G₀W₀ in our tests."], "values": {"mean_charges_e": {"C": 0.19, "H": 0.07, "O": -1.17, "N": -1.3, "S": -0.11}, "charges_of_unlike_sites_e": {"C1": 0.3, "C2": 0.45, "C3": -0.01, "C4": 0.82, "C5": -0.02, "C6": 0.42, "C7": -0.03, "C8": 0.51, "C9": 0.36, "C10": -0.04, "C11": -0.04, "C12": -0.01, "C13": -0.02, "C14": -0.01, "H1": 0.07, "H2": 0.03, "H3": 0.07, "H4": 0.47, "H5": 0.04, "H6": 0.01, "H7": 0.03, "H8": 0.06, "H9": 0.04, "H10": 0.02, "H11": 0.03, "H12": 0.09, "H13": 0.06, "H14": 0.01, "H15": 0.07, "H16": 0.02, "H17": 0.06, "H18": 0.03}, "mean_basin_volumes_Å3": {"C": 9.8, "H": 6.6, "O": 13.3, "N": 12.3, "S": 31.8}}, "structure": {"cell": {"a": 8.613, "b": 9.254, "c": 10.414, "alpha": 65.94, "beta": 78.52, "gamma": 64.09}, "sites": [["C", "2i", 0.0363, 0.4644, 0.3127], ["C", "2i", 0.0367, 0.9353, 0.7046], ["C", "2i", 0.0971, 0.2907, 0.4269], ["C", "2i", 0.1065, 0.7095, 0.1646], ["C", "2i", 0.1236, 0.4538, 0.7366], ["C", "2i", 0.1898, 0.2774, 0.8473], ["C", "2i", 0.2336, 0.2832, 0.9803], ["C", "2i", 0.3208, 0.7694, 0.6443], ["C", "2i", 0.3353, 0.4424, 0.2922], ["C", "2i", 0.352, 0.1548, 0.7948], ["C", "2i", 0.3808, 0.7287, 0.7748], ["C", "2i", 0.3962, 0.4048, 0.4208], ["C", "2i", 0.4324, 0.7012, 0.5469], ["C", "2i", 0.4468, 0.3766, 0.195], ["H", "2i", -0.0041, 0.2422, 0.4547], ["H", "2i", 0.0282, 0.8282, 0.7994], ["H", "2i", 0.0871, 0.9886, 0.3462], ["H", "2i", 0.089, 0.0847, 0.9505], ["H", "2i", 0.0746, 0.0162, 0.7335], ["H", "2i", 0.1221, 0.3709, 0.0205], ["H", "2i", 0.1286, 0.298, 0.5202], ["H", "2i", 0.2125, 0.5175, 0.6954], ["H", "2i", 0.2135, 0.1982, 0.3954], ["H", "2i", 0.2769, 0.1547, 0.0627], ["H", "2i", 0.3385, 0.3274, 0.9545], ["H", "2i", 0.2972, 0.7781, 0.853], ["H", "2i", 0.3087, 0.4578, 0.4958], ["H", "2i", 0.3272, 0.1475, 0.6994], ["H", "2i", 0.3829, 0.7323, 0.4468], ["H", "2i", 0.3952, 0.0251, 0.8754], ["H", "2i", 0.3993, 0.4094, 0.0938], ["H", "2i", 0.4558, 0.1999, 0.7729], ["O", "2i", 0.1558, 0.873, 0.6038], ["N", "2i", 0.0547, 0.2095, 0.8807], ["N", "2i", 0.156, 0.544, 0.2601], ["S", "2i", 0.2444, 0.8105, 0.1092]], "relaxed_in": "r²SCAN+rVV10", "starting_structure": "a measured one from the Crystallography Open Database"}, "ground_state": {"method": "r²SCAN+rVV10", "program": "our DFT code", "energy_above_hull_meV_per_atom": 169, "magnetic_order": "none"}, "notes_on_the_results": {"notes": ["The basins leave out 4% of the cell, where the density is under 0.001 electrons per bohr³.", "The remaining notes are on the crystal's structure and ground state.", "Its volume ends 5% smaller than in the measured structure from which it began. The calculation leaves out thermal and zero-point expansion."]}, "run_times": {"this_property": ["Our DFT code, r²SCAN+rVV10 single point with Bader charges (72 atoms, 60 k-points): 48 s on 16 vCPUs (Intel Xeon)."]}}